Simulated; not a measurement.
{"formula": "Sr4Bi2O", "space_group": "P2_1/m", "property": "electronic permittivity and Born charges", "method": {"name": "HSE06 perturbation theory, with the ions held, on the structure from r²SCAN+rVV10", "program": "dft", "known_error": "In our tests of HSE06 on 19 crystals without moments, the electronic permittivity was typically 2% from the measured one, and at worst 35% too low."}, "notes": ["The structure's stability wasn't tested in HSE06.", "The remaining notes are on the crystal's structure and ground state.", "The ground state's two gaps alone don't show whether spin–orbit coupling has inverted the bands.", "Without spin–orbit coupling, the gap in r²SCAN+rVV10 of a compound of Pb, Bi or Po can be far wider than the real one, as it is in PbTe and Bi₂Te₃.", "With spin–orbit coupling a gap in r²SCAN+rVV10 is usually too narrow, unless the bands are inverted, so it needn't be nearer the real one than the gap without."], "caution": "Some of these results are doubtful; see the notes after them.", "values": {"electronic_permittivity": null, "refractive_index": null, "principal_refractive_indices": null, "birefringence": null, "reflectance_below_the_gap": null, "electronic_polarisability_Å3_per_formula_unit": null, "electronic_permittivity_tensor": null, "born_charges_e": null}, "structure": {"cell": {"a": 7, "b": 7.338, "c": 9.875, "beta": 110.8}, "sites": [["Sr", "2e", 0.0744, 0.25, 0.3461], ["Sr", "2e", 0.1292, 0.25, 0.953], ["Sr", "4f", 0.4925, 0.5085, 0.7327], ["Bi", "2e", 0.6936, 0.25, 0.0342], ["Bi", "2e", 0.8046, 0.25, 0.5829], ["O", "2e", 0.2852, 0.25, 0.2097]], "relaxed_in": "r²SCAN+rVV10", "starting_structure": "a calculated one from the Alexandria database"}, "ground_state": {"method": "r²SCAN+rVV10", "program": "dft", "energy_above_hull_meV_per_atom": 85, "magnetic_order": "none"}, "notes_on_the_results": {"notes": ["The numbers that follow are only as calculated, and are too unsure to count as results. The response to a field didn't converge with the k-points of our usual mesh, and no finer one was run.", "Electronic permittivity ε∞, with the ions held: 8.66 along b, and from 7.90 to 8.91 in the plane of a and c, with a mean of 8.49. Well below the gap and above the vibrations, the mean gives a refractive index of 2.914, and the birefringence is 0.175.", "Born charges in e, as means over directions: Sr1 +2.30 (principal values +2.00, +2.29 and +2.60), Sr2 +2.31 (principal values +1.98, +2.13 and +2.83), Sr3 +2.29 (principal values +1.88, +2.43 and +2.54), Bi1 −2.89 (principal values −3.29, −2.90 and −2.48), Bi2 −3.15, O −3.14 (principal values −3.55, −2.93 and −2.92).", "Where the gap without exact exchange is narrow or closed, as it is here, HSE06's electronic permittivity can be far off.", "Spin–orbit coupling more than halves the gap in r²SCAN+rVV10, so these values, which leave it out, may be far off.", "The remaining notes are on the crystal's structure and ground state.", "The crystal lies 85 meV per atom above another structure of this formula, one from the Materials Project in space group I4mm."]}, "run_times": {"this_property": ["HSE06 single point (14 atoms, 24 k-points): 45 s on 16 vCPUs (Intel Xeon).", "HSE06 DFPT permittivity and Born charges with their ground state (14 atoms, 24 k-points): 39 min on 32 vCPUs (Intel Xeon).", "Together these used 21 vCPU-hours."]}}